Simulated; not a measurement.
{"formula": "Ba2Ca3Bi4", "space_group": "P2_1/c", "property": "Seebeck coefficient against doping and temperature", "of": {"carriers": "electrons"}, "method": {"name": "Boltzmann equation at a constant relaxation time, on HSE06's bands with spin–orbit coupling, as our own script fitted them to its levels and r²SCAN's", "program": "The DFT code and BoltzTraP2 26.3.1", "known_error": "In our tests on 16 doped crystals with gaps under 1 eV in r²SCAN, it missed 66 measured coefficients by 20 μV/K in the median, and nine in ten by under 70. Our checks add no k-points between the lines that a note describes, so a value can occasionally be off by several times what they show, above all where many bands cross near an edge, as in a supercell."}, "notes": ["The undoped values hang on the gap, and the coefficient above all on the assumption that electrons and holes have the same relaxation time. At 300 K they hold only for a perfect crystal, since a real one's defects can outnumber so few carriers.", "Each mass is that of one parabolic band with as many electrons and the same conductivity or Seebeck coefficient. Those are of the electrons alone, and count the undoped crystal's own among them.", "The values without an axis are for grains of all orientations side by side. In so low a symmetry the axes are the conductivity's principal ones, which are found anew at each doping and temperature.", "While one sign of carrier conducts, the coefficient depends on how the relaxation time changes with energy, and not on its length. The second set of values has scattering in proportion to the density of states, which in doped crystals missed measurements by more, nearly always falling short, and sometimes had the wrong sign.", "The highest power factor is sought among the dopings of 10¹⁷ to 10²¹ per cm³ that give the coefficient the carriers' own sign, and leave the Fermi level within 0.5 eV of the gap.", "Doping only moves the Fermi level in the static crystal's bands, which is crude at 10²¹ per cm³. Phonon drag and polarons are left out, and whether the crystal can be so doped or so heated isn't calculated.", "The remaining notes are on the crystal's structure and ground state.", "The ground state's two gaps alone don't show whether spin–orbit coupling has inverted the bands.", "Without spin–orbit coupling, the gap in r²SCAN+rVV10 of a compound of Pb, Bi or Po can be far wider than the real one, as it is in PbTe and Bi₂Te₃.", "With spin–orbit coupling a gap in r²SCAN+rVV10 is usually too narrow, unless the bands are inverted, so it needn't be nearer the real one than the gap without."], "caution": "Some of these results are doubtful; see the notes after them.", "structure": {"cell": {"a": 8.363, "b": 9.279, "c": 8.704, "beta": 108.44}, "sites": [["Ba", "4e", 0.305, 0.1789, 0.445], ["Ca", "2a", 0, 0, 0], ["Ca", "4e", 0.2331, 0.64, 0.2166], ["Bi", "4e", 0.0165, 0.6469, 0.8401], ["Bi", "4e", 0.4138, 0.5404, 0.6326]], "relaxed_in": "r²SCAN+rVV10", "starting_structure": "a calculated one from the Alexandria database"}, "values": {"net_doping_per_cm3": [1e+18, 1e+19, 1e+20, 1e+21], "seebeck_coefficient_microvolt_per_K": {"300 K": [-464, -275, -129, -63], "600 K": [115, -210, -242, -106], "900 K": [133, 95, -188, -130]}, "seebeck_coefficient_with_scattering_by_density_of_states_microvolt_per_K": {"300 K": [-387, -195, -28, 34], "600 K": [153, -105, -127, -7], "900 K": [173, 155, -54, -59]}, "seebeck_coefficient_by_axis_microvolt_per_K": {"best conducting": {"300 K": [-477, -289, -151, -77], "600 K": [290, -350, -268, -117], "900 K": [242, 230, -278, -139]}, "second": {"300 K": [-461, -270, -108, -23], "600 K": [89, -188, -207, -74], "900 K": [129, 67, -141, -109]}, "third": {"300 K": [-444, -258, -110, -57], "600 K": [-164, -4, -219, -102], "900 K": [-126, -131, -40, -121]}}, "conductivity_over_relaxation_time_1e18_per_ohm_m_s": {"300 K": [0.05, 0.48, 3.3, 12], "600 K": [0.26, 0.3, 1.8, 11], "900 K": [1.3, 1.2, 1.6, 9.2]}, "conductivity_over_relaxation_time_by_axis_1e18_per_ohm_m_s": {"best conducting": {"300 K": [0.066, 0.63, 4.8, 23], "600 K": [0.33, 0.4, 3.0, 20], "900 K": [1.8, 1.5, 2.4, 17]}, "second": {"300 K": [0.049, 0.47, 3.1, 7.0], "600 K": [0.28, 0.25, 1.5, 6.2], "900 K": [1.5, 1.4, 1.1, 5.3]}, "third": {"300 K": [0.036, 0.33, 2.1, 6.0], "600 K": [0.18, 0.25, 1.1, 5.5], "900 K": [0.72, 0.76, 1.1, 4.8]}}, "undoped_seebeck_coefficient_microvolt_per_K": {"300 K": 69, "600 K": 157, "900 K": 137}, "undoped_seebeck_coefficient_with_scattering_by_density_of_states_microvolt_per_K": {"300 K": null, "600 K": 183, "900 K": 174}, "undoped_seebeck_coefficient_by_axis_microvolt_per_K": {"best conducting": {"300 K": 337, "600 K": 310, "900 K": 244}, "second": {"300 K": 50, "600 K": 149, "900 K": 135}, "third": {"300 K": -271, "600 K": -146, "900 K": -124}}, "undoped_conductivity_over_relaxation_time_1e18_per_ohm_m_s": {"300 K": 0.0042, "600 K": 0.27, "900 K": 1.3}, "undoped_conductivity_over_relaxation_time_by_axis_1e18_per_ohm_m_s": {"best conducting": {"300 K": 0.0047, "600 K": 0.35, "900 K": 1.8}, "second": {"300 K": 0.0043, "600 K": 0.3, "900 K": 1.5}, "third": {"300 K": 0.0035, "600 K": 0.17, "900 K": 0.72}}, "undoped_carriers_of_each_sign_per_cm3": {"300 K": 3.8e+16, "600 K": 3.9e+18, "900 K": 2.5e+19}, "fermi_level_above_the_conduction_band_bottom_eV": {"300 K": [-0.08, -0.01, 0.06, 0.17], "600 K": [-0.17, -0.12, -0.01, 0.14], "900 K": [-0.2, -0.19, -0.09, 0.12]}, "conductivity_mass_in_electron_masses": {"300 K": [0.56, 0.59, 0.85, 2.4], "600 K": [1.3, 1.4, 1.5, 2.7], "900 K": [2.2, 2.2, 2.3, 3.1]}, "seebeck_mass_in_electron_masses": {"300 K": [0.81, 0.84, 1.1, 2.2], "600 K": [1.4, 1.4, 1.5, 1.9], "900 K": [1.6, 1.6, 1.7, 1.7]}, "highest_power_factor_over_relaxation_time_1e10_W_per_m_K2_s": {"300 K": 5.6, "600 K": 14, "900 K": 17}, "doping_at_that_power_factor_per_cm3": {"300 K": 1e+20, "600 K": 4e+20, "900 K": 6e+20}, "seebeck_coefficient_at_that_power_factor_microvolt_per_K": {"300 K": -120, "600 K": -154, "900 K": -163}, "gap_of_these_bands_eV": 0.31}, "ground_state": {"method": "r²SCAN+rVV10", "program": "dft", "energy_above_hull_meV_per_atom": 0, "magnetic_order": "none"}, "notes_on_the_results": {"notes": ["The bands are r²SCAN's, corrected by a fit to HSE06's own levels at 46 k-points. Near the edges the fit misses a point that is left out of it by about 8 meV, on average.", "The bands have a gap of 0.31 eV, against a gap of 0.22 eV in r²SCAN with spin–orbit coupling. HSE06 was made self-consistent on a thin k-mesh, which can widen a narrow gap by about 0.05 eV.", "Within 0.3 eV of their bottom, the conduction bands have minima at a point near k = (0.25, 0, −0.35) (2 valleys). Here k is in the reciprocal axes of the conventional cell. Valleys with a barrier of under 15 meV between them count as one. Where two bands cross, the interpolation can make the crossing look like a valley.", "The sums count the calculated bands' states within 1.2 eV of the band edges, with BoltzTraP2's limit on the Fermi function's argument (fd._FD_XMAX) set to 60. For the second set, our script finds the mean squared velocity at each energy in bins of 0.005 meV, on up to eight randomly shifted k-meshes.", "BoltzTraP2 interpolated the bands from 1,296 k-points that symmetry leaves distinct, and misses further points near the edges by about 1 meV. The crystal's lattice planes lie up to 9.3 Å apart, so each k-point near a band edge was put on a line of 16 across the zone, at right angles to those planes. As a check, the sums were repeated with lines of half as many, and with a Fourier series that is smoother from one line to the next, each time with other random shifts. That changes the given tables of Seebeck coefficients and conductivities by 3% or less, with a coefficient's size taken as at least 86 μV/K and at most 500. Any that it changes by over 5%, or doesn't give, is null, as is an axis's coefficient wherever its conductivity is. So is any mass or power factor that rests on one, or itself changes by over 10%, or whose best doping isn't settled.", "The undoped crystal's own electrons and holes change the coefficient by 10 μV/K or more up to 10¹⁹ per cm³ at 600 K and up to 10²⁰ at 900 K, and the second set's often at heavier doping and lower temperature too. Those values, of which some even have their sign reversed, hang on the gap, and on giving electrons and holes the same relaxation time."]}, "run_times": {"this_property": ["r²SCAN single point (18 atoms, 16 k-points): 17 s on 4 vCPUs (AMD EPYC).", "r²SCAN single point (18 atoms, 60 k-points): 14 s on 16 vCPUs (AMD EPYC).", "r²SCAN single point with band energies, 4 runs (18 atoms, 40 k-points): from 10 s (bands at 11 k-points) to 30 s (bands at 89 k-points) on 16 vCPUs (AMD EPYC), summing to 65 s.", "r²SCAN+SOC single point with band energies, 8 runs (18 atoms, 36 k-points): from 36 s (bands at 31 k-points) to 3.7 min (bands at 49 k-points) on 16 vCPUs, summing to 16 min.", "Gaussian-process model of a hybrid's correction to the bands, 4 runs: 1 s each on 4 vCPUs (AMD EPYC), summing to 4 s.", "HSE06+SOC single point with band energies, 6 runs (18 atoms, 6 k-points, light settings): from 66 s (bands at 6 k-points) to 3.7 min (bands at 9 k-points) on 32 vCPUs, summing to 15 min.", "r²SCAN+SOC single point with band energies, 15 runs (18 atoms, 36 k-points, bands at 70 k-points): 74 s to 9.8 min each on 16 vCPUs (Intel Xeon), summing to 54 min.", "BoltzTraP2, band interpolation and Boltzmann transport, 3 runs (18 atoms, 11 bands): from 10 s (669 irreducible k-points) to 14 s (1,296 irreducible k-points) on 4 vCPUs (AMD EPYC), summing to 37 s.", "BoltzTraP2, band interpolation and search for valleys (18 atoms, 11 bands, 252 irreducible k-points): 4 s on 4 vCPUs (AMD EPYC).", "Together these used 27 vCPU-hours."]}}